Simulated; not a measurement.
{"formula": "TlDySe2", "space_group": "R-3m", "property": "point defect", "of": {"defect": "interstitial Tl"}, "method": {"name": "HSE06 supercell at one k-point, with the atoms held where r²SCAN+rVV10 left them after a search in PBEsol, and corrected for its size", "program": "VASP 6.6.1, with our DFT code for the band gap and the permittivities, our DFT code for the step to the valence-band top, and pydefect 0.10.1 for the correction", "known_error": "This sort of defect wasn't checked systematically, but donors' levels deeper than 0.1 eV were 0.3 eV from measured ones on average, and anion vacancies' 0.5 eV. Any check of this hybrid's levels against measurement, here or in the notes, used r²SCAN's step from the supercell's highest filled level to the valence-band top. None was repeated with the hybrid's own step, which is used here. That step is calculated in our DFT code, and is taken to be the same in VASP."}, "notes": ["Charges from +1 to −3 were calculated, in a supercell of 48 atoms whose images lie 11.5 Å apart. There, at one mean-value k-point, away from Γ, VASP relaxed 14 defect structures with PBEsol, and then, with r²SCAN+rVV10, the best at each charge that the defect held. A relaxation stops, often at its first step in the second functional, once it is predicted to gain under 4 meV more in the first or 8 meV in the second, and that gain is counted. One that runs out of steps may have up to 50 meV left. The size correction (after Kumagai and Oba) uses a static permittivity of 19 to 25 by axis.", "Each charge's spin was chosen at a k-point that splits degenerate levels, and in PBEsol unless another came close there, so a higher one may be the true one. Only its likeliest places were calculated, so a lower one may have been missed. Only the nearest neighbours are listed, so longer bonds may be left out.", "The remaining notes are on the crystal's structure and ground state.", "Dy is calculated as trivalent, with its 4f electrons held in the core, so their moment and levels are left out. Its PAW file is pslibrary's, regenerated with an added f projector that was set by agreement with VASP.", "The gap in r²SCAN+rVV10 is typically 20 to 30% too narrow, by our tests.", "The ground state's values with spin–orbit coupling are our DFT code's without it, plus the changes that VASP finds in r²SCAN, since our DFT code can't add it with our PAW files that hold 4f electrons in the core."], "caution": "Some of these results are doubtful; see the notes after them.", "values": {"host_band_gap_eV": 1.7, "stable_charges": [1, 0, -1], "further_charges_may_be_stable": true, "transition_levels": [{"charges": "+1/0", "above_valence_band_eV": 0.99, "below_conduction_band_eV": 0.71}, {"charges": "0/-1", "above_valence_band_eV": 1.24, "below_conduction_band_eV": 0.46}]}, "structure": {"cell": {"a": 4.127, "c": 23.085}, "sites": [["Tl", "3a", 0, 0, 0], ["Dy", "3b", 0, 0, 0.5], ["Se", "6c", 0, 0, 0.2353]], "relaxed_in": "r²SCAN+rVV10", "starting_structure": "a calculated one from the Materials Project"}, "ground_state": {"method": "r²SCAN+rVV10", "program": "our DFT code", "energy_above_hull_meV_per_atom": 0, "magnetic_order_without_4f_moments": "none"}, "notes_on_the_results": {"notes": ["VASP then ran HSE06 on five of the defect's structures and on the perfect cell, with the atoms held. Those are the states that were stable in r²SCAN or might become so, and the hybrid hasn't tested any other charge. The valence-band top is the perfect cell's highest level, moved by HSE06's own step from its k-point to the true top, and the gap of 1.7 eV is HSE06's by our DFT code. These values leave out spin–orbit coupling, which narrows the ground state's gap by 0.09 eV. The 4f electrons of Dy are held in the core, so any band edge, level or trapping that they would bring is left out. The step from the perfect cell's highest filled level to the valence-band top is 0.71 eV, by two HSE06 runs in our DFT code on r²SCAN+rVV10's structures: the perfect supercell at its one k-point, and the crystal's own cell on a k-mesh. Having only one k-point shifts that level, usually downwards through the exact exchange, and counting the step from it cancels that error.", "A carrier is widely spread in the hybrid. In so small a cell its exchange with itself and the size correction then make its level too deep, so that isn't settled.", "A charge of −2 isn't counted, since its last carriers are probably the band's own, which only so small a cell holds near the defect.", "As the Fermi level rises through the gap, the defect's charge seems to go from +1 to 0, then −1, then −2. (+1/0) lies 0.99 eV above the valence-band top and 0.71 eV below the conduction-band bottom. (0/−1) lies 1.24 eV above the valence-band top and 0.46 eV below the conduction-band bottom. (−1/−2) isn't settled, and came out 1.70 eV above the valence-band top and 0.00 eV below the conduction-band bottom.", "Counting from the valence-band top, the study from r²SCAN+rVV10's energies, in the same gap, has (+1/0) at 0.97 eV; (0/−1) at 1.53 eV.", "At a charge of +1, it has 4 Se at 3.00 to 3.05 Å, 3 Tl at 3.02 Å and 1 Dy at 3.45 Å. At a charge of 0, with one unpaired electron and 43% of the atoms' spin on two Tl, it has 3 Tl at 2.91 to 3.16 Å, 3 Se at 2.97 to 3.01 Å and 1 Dy at 3.67 Å, and one Tl atom has moved 1.4 Å away from it. At a charge of −1, it has 3 Tl at 2.90 to 3.10 Å, 3 Se at 3.00 Å and 1 Dy at 3.61 Å, and one Tl atom has moved 1.4 Å away from it. At a charge of −2, with one unpaired electron and 45% of the atoms' spin on four Tl and two Dy, it has 3 Tl at 2.90 to 3.17 Å, 3 Se at 3.02 to 3.06 Å and 1 Dy at 3.63 Å, and one Tl atom has moved 1.5 Å away from it.", "At a charge of −1 and −2 a carrier has a wide orbital, which in so small a cell gains up to 0.10 eV too much by exchange with itself, so it may be bound that much less.", "That near the conduction-band bottom, and at so high a charge, (−1/−2) may not lie in the gap at all, given the error of the correction for the cell's size."]}, "run_times": {"this_property": ["Our DFT code, r²SCAN single point, 2 runs (4 atoms): 5 s (100 k-points) and 6 s (392 k-points) on 4 vCPUs (AMD EPYC).", "Our DFT code, r²SCAN single point with band energies, 4 runs (4 atoms): from 5 s (100 k-points, bands at 26 k-points) to 7 s (196 k-points, bands at 4 k-points) on 4 vCPUs, summing to 23 s.", "Our DFT code, HSE06 single point with band energies (4 atoms, 196 k-points, bands at 3 k-points): 51 s on 16 vCPUs (Intel Xeon).", "Our DFT code, r²SCAN DFPT Γ-point phonons, permittivity and Born charges with their ground state (4 atoms, 196 k-points, 256-point k-mesh for the field's response in a reduced basis, 2,376-point k-mesh for the sum of the electric susceptibility): 2.6 min on 16 vCPUs (Intel Xeon).", "pydefect, finite-size charge corrections, 24 runs: 2 to 3 s each on 4 vCPUs, summing to 52 s.", "Our DFT code, HSE06 single point of the perfect supercell for the step to the valence-band top (48 atoms, 1 k-point): 27 s on 16 vCPUs (Intel Xeon).", "Our DFT code, HSE06 single point with band edges for the step to the valence-band top (4 atoms, 196 k-points): 14 s on 16 vCPUs (Intel Xeon).", "Its runs, timed or not, include those on the perfect crystal, and the semilocal search for the defect's structures."]}}